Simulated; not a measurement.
{"formula": "Lu5Ni2In4", "space_group": "Pbam", "property": "plasma frequency and Fermi velocity", "method": {"name": "r²SCAN", "program": "The DFT code and BoltzTraP2 26.3.1", "known_error": "In our tests on 28 metals, its plasma frequencies missed the measured ones by 13% in the median and were mostly too high, most of all in the magnets Fe and FeSn, at 1.7 and 2.6 times the measured."}, "notes": ["BoltzTraP2 interpolated the bands from 546 irreducible k-points. The sums over the Fermi surface are at 300 K, without spin–orbit coupling. The plasma frequency is Drude's, unscreened. All electrons are taken to have one mean free path λ, which isn't calculated. Correlations that make electrons heavier are left out."], "values": {"plasma_frequency_eV": 3.23, "rms_fermi_velocity_1e5_m_per_s": 4.08, "resistivity_times_mean_free_path_1e-16_ohm_m2": 21.1, "lowest_plasma_frequency_eV": 1.89, "highest_plasma_frequency_eV": 4.51, "resistivity_times_mean_free_path_along_best_axis_1e-16_ohm_m2": 12.3, "resistivity_times_mean_free_path_along_worst_axis_1e-16_ohm_m2": 46.3}, "structure": {"cell": {"a": 7.794, "b": 17.538, "c": 3.505}, "sites": [["Lu", "2a", 0, 0, 0], ["Lu", "4g", 0.1174, 0.4123, 0], ["Lu", "4g", 0.2474, 0.2212, 0], ["Ni", "4h", 0.029, 0.3041, 0.5], ["In", "4h", 0.0734, 0.848, 0.5], ["In", "4h", 0.2054, 0.5687, 0.5]], "relaxed_in": "r²SCAN", "starting_structure": "a calculated one from the Materials Project"}, "ground_state": {"method": "r²SCAN", "program": "dft", "energy_above_hull_meV_per_atom": 0, "magnetic_order": "none"}, "notes_on_the_results": {"notes": ["The plasma frequency is 4.51 eV along c, 2.71 along a and 1.89 along b, with a root mean square of 3.23. On their own k-mesh, these sums have 0.52 states per eV and atom at the Fermi level.", "The resistivity times λ is 12.3 × 10⁻¹⁶ Ω m² along c, 25.3 along a and 46.3 along b, with a harmonic mean of 21.1."]}, "run_times": {"this_property": ["r²SCAN single point with band energies, 8 runs (22 atoms, 108 k-points): from 30 s (bands at 45 k-points) to 2.2 min (bands at 320 k-points) on 16 vCPUs (AMD EPYC), summing to 11 min.", "BoltzTraP2, band interpolation and Boltzmann transport, 4 runs (22 atoms, 14 bands): from 3 s (45 irreducible k-points) to 5 s (546 irreducible k-points) on 4 vCPUs (AMD EPYC), summing to 16 s.", "Together these used 3.0 vCPU-hours."]}}